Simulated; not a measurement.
{"formula": "Ca5Ge3", "space_group": "I4/mcm", "property": "relaxed structure and formation energy", "method": {"name": "r²SCAN", "program": "dft", "known_error": "On alloys and other crystals with few anions or none in our tests, it missed measured formation enthalpies by 0.05 eV per atom and volumes by 1.5% on average. Its competing phases and elements may have used one too. Put on one zero, their energies agreed within 0.13 meV per atom in nine of ten, but about one magnetic run in fifty ended in another state."}, "notes": ["A learned potential took the relaxation's first steps, and DFT finished it. No distortion of lower symmetry was looked for, except any that an order of spins or orbitals brings, so the crystal may be unstable against one.", "The hull is built from a list of measured and predicted phases of these elements, in the same method. Most of those were relaxed by a learned potential and then loosely by DFT, which in a few left the potential's cell as it was.", "A label such as Ca1 counts that element's sites, in the structure's order.", "The formation energy is relative to fcc Ca and diamond Ge."], "caution": "Some of these results are doubtful; see the notes after them.", "values": {"formation_energy_eV_per_atom": -0.731, "energy_above_hull_meV_per_atom": 1, "cohesive_energy_eV_per_atom": 3.49, "band_gap_eV": 0.0, "states_at_fermi_level_per_eV_per_atom": 0.2, "unenhanced_sommerfeld_coefficient_mJ_per_K2_per_mol_of_atoms": 0.47, "density_g_per_cm3": 3.17, "volume_Å3_per_atom": 27.38, "magnetic_order": "none", "dimensions_of_bonding": 3, "is_polar": false, "nearest_neighbours_Å": {"Ge–Ge": 2.56, "Ca–Ge": 3.02}, "neighbours": {"Ca1": "6 Ge (4 at 3.08 and 2 at 3.70 Å) and 8 Ca at 3.50 Å", "Ca2": "5 Ge (1 at 3.02, 2 at 3.11 and 2 at 3.27 Å) and 9 Ca at 3.50 to 4.11 Å", "Ge1": "10 Ca (8 at 3.27 and 2 at 3.70 Å)", "Ge2": "1 Ge at 2.56 Å and 8 Ca (2 at 3.02, 2 at 3.08 and 4 at 3.11 Å)"}, "lowest_mixture_of_other_formulas": [{"formula": "Ca2Ge", "space_group": "Pnma", "share_of_atoms": 0.75, "formation_energy_eV_per_atom": -0.723, "structure_is_from": "the Materials Project"}, {"formula": "CaGe", "space_group": "Cmcm", "share_of_atoms": 0.25, "formation_energy_eV_per_atom": -0.757, "structure_is_from": "the Materials Project"}], "energy_above_that_mixture_meV_per_atom": 1}, "measured": ["Measured at an unlisted temperature: a = 7.716 Å and c = 14.885 Å (Leon-Escamilla and Corbett, Journal of Solid State Chemistry 159, 149, 2001; COD 1525750). The relaxed volume is 1.1% smaller. In the measured cell, the relaxed fractional coordinates put every atom within 0.03 Å of its measured place.", "Measured: density 3.16 g/cm³ (Cr5B3 type, single crystal, X-ray density).", "Measured: volume 27.69 Å³/atom (diffraction)."], "structure": {"cell": {"a": 7.694, "c": 14.803}, "sites": [["Ca", "4c", 0, 0, 0], ["Ca", "16l", 0.1794, 0.6794, 0.139], ["Ge", "4a", 0, 0, 0.25], ["Ge", "8h", 0.3825, 0.8825, 0]], "relaxed_in": "r²SCAN", "before_relaxation": {"source": "a measured one from the Crystallography Open Database", "space_group": "I4/mcm", "cell": {"a": 7.716, "c": 14.885}, "sites": [["Ca", "4c", 0, 0, 0], ["Ca", "16l", 0.1781, 0.6781, 0.14], ["Ge", "4a", 0, 0, 0.25], ["Ge", "8h", 0.382, 0.882, 0]]}}, "notes_on_the_results": {"notes": ["The states at the Fermi level are averaged over about 0.1 eV. Its bands overlap so little that this average may be what gives it most of them, so they and the Sommerfeld coefficient are only rough.", "Learned potentials relaxed some other structures of this formula and put them higher, and DFT didn't calculate them. The nearest is in space group P6_3/mcm, and is estimated to lie about 90 meV per atom higher.", "The relaxed crystal is itself among the listed phases, one from the Materials Project, and the Materials Project or the COD lists a sample in its space group.", "No moments survive from a start with parallel spins.", "It has no gap, as the valence and conduction bands overlap, by at least 0.14 eV.", "Its bands, in r²SCAN, touch or overlap only slightly, and that functional can close a real gap."]}, "run_times": {"relaxation_and_ground_state": ["r²SCAN single point, 4 runs (16 atoms): from 20 s (75 k-points, light settings) to 1.8 min (3×3×3 k-mesh, spin-polarised) on 4 vCPUs, summing to 3.0 min.", "r²SCAN relaxation (16 atoms, 5×5×5 k-mesh, 4 steps): 19 s on 4 vCPUs (Intel Xeon 6975P-C).", "r²SCAN single point with band energies, 3 runs (16 atoms, 5×5×5 k-mesh): from 16 s (bands at 16 k-points) to 33 s (bands at 61 k-points) on 4 vCPUs, summing to 66 s.", "r²SCAN single point with band energies (16 atoms, 5×5×5 k-mesh, bands at 200 k-points): 3 s on one H100 GPU.", "Together these used 18 vCPU-minutes and 3 s of an H100."]}}